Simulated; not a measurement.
{"formula": "YMnPt6", "space_group": "P4/mmm", "property": "optical response and colour of a metal", "method": {"name": "r²SCAN", "program": "dft", "known_error": "In our tests on 21 metals, its reflectance near 633 nm missed the measured one by 4 percentage points in the median, but by 19 to 28 in copper, TiN and AuAl₂, and in an earlier test by 38 in VN."}, "notes": ["The spectrum is that of independent particles, without local fields or spin–orbit coupling. The free electrons' damping isn't calculated, but taken as 0.1 eV. The transitions between bands are smeared by 0.1 eV, and their lifetimes, which would smooth peaks and dips, are left out.", "A reflectance is a flat surface's at normal incidence, and the colour is that of its mirror reflection in daylight. They and ε are means over polarisations. The film is free-standing and has that mean ε, and the sunlight is AM1.5G. The sphere is far smaller than the wavelength, and a value for a range is a mean over photon energy. The dip is the lowest clear local minimum from 390 to 750 nm, and its place is only rough.", "These are the figures of the magnetic order that is given, and can change much with that order. The plasma energy and colour can be far off if the moments are false.", "The lowest plasmon is taken as the first energy at which ε₁ rises through zero with an ε₂ under 2, or under 5 if that zero is sharp. The strongest peak of energy loss can lie far higher. Over 8 eV ε₁ often grazes zero, so the plasmon can be many eV wide, and another zero could have counted. Its energy hasn't been tested against measurement.", "The remaining notes are on the crystal's structure and ground state.", "r²SCAN can give a metal moments that are too large, or that the real one lacks, and can choose the wrong order."], "caution": "The crystal's structure or ground state is in some doubt; see the notes after the results.", "values": {"unscreened_plasma_energy_of_free_electrons_eV": 4.81, "least_unscreened_plasma_energy_over_polarisations_eV": 4.29, "polarisation_of_plasmon_and_onset": "across c", "lowest_plasmon_eV": 22.26, "interband_onset_eV": null, "reflectance_percent": {"450 nm": 62, "550 nm": 57, "633 nm": 54, "650 nm": 54}, "permittivity_at_633_nm": {"ε1": 5.5, "ε2": 25}, "dip_in_reflectance": {"wavelength_nm": 680, "reflectance_percent": 54}, "interband_ε2": {"0.5 eV": 61, "0.75 eV": 53, "1 eV": 33, "1.25 eV": 29, "1.5 eV": 23, "2 eV": 24, "3 eV": 20, "5 eV": 8.2}, "colour_CIELAB": {"L*": 80, "a*": -1, "b*": -5, "C*": 5}, "sunlight_absorbed_by_an_opaque_piece_percent": 39, "daylight_through_a_10_nm_film_percent": 16, "width_of_hyperbolic_range_eV": 0.0, "absorption_of_a_small_sphere_in_water_um2_per_um3": {"400 to 700 nm": 10, "700 to 1350 nm": 5.1}, "mean_interband_ε2_from_800_to_2500_nm": 39}, "structure": {"cell": {"a": 4.011, "c": 8.011}, "sites": [["Y", "1a", 0, 0, 0], ["Mn", "1b", 0, 0, 0.5], ["Pt", "1c", 0.5, 0.5, 0], ["Pt", "1d", 0.5, 0.5, 0.5], ["Pt", "4i", 0, 0.5, 0.2639]], "relaxed_in": "r²SCAN", "starting_structure": "a calculated one from the Alexandria database"}, "ground_state": {"method": "r²SCAN", "program": "dft", "energy_above_hull_meV_per_atom": 24, "magnetic_order": "ferromagnetic", "kind_of_order_is_decided_in_this_method": false}, "notes_on_the_results": {"notes": ["The free electrons' plasma energy is 4.81 eV (5.0 across c and 4.3 along c). The plasmon is given for light polarised across c, where the crystal conducts best. That polarisation's ε₁ first rises through zero at 1.49 eV, but with an ε₂ of 23 that is too damped to count as a plasmon. The lowest zero that is sharp, or has little loss, is the plasmon at 22.26 eV.", "For light polarised across c, the ε₂ of the transitions between bands is already over 1 at 0.3 eV, the lowest energy that is looked at, so no onset is given. A clear window, in which it stays under 1 just above the plasmon, is looked for only where the plasmon lies under 5 eV.", "At 633 nm, depending on the polarisation, it reflects 53% across c and 55% along c, a contrast of 2 points.", "The absorption of a small sphere of it in water has no strong, clear peak between 0.5 and 5 eV, but rises to 65 μm² per μm³ by 5 eV. The sphere's plasmon needs ε₁ near −3.5 and a small ε₂.", "From 2.41 eV to 2.58 eV, ε₁ is negative for one polarisation and positive for another. But to count as hyperbolic it has to be larger in size than ε₂ in both, and no such range is 0.05 eV wide. Within that stretch it comes nearest at 2.54 eV, where ε is −1.4 + 26i across c and 1.5 + 29i along c.", "The remaining notes are on the crystal's structure and ground state.", "The magnetic order is undecided, since the lowest states are too close to rank with confidence."]}, "run_times": {"this_property": ["r²SCAN single point with independent-particle optics (8 atoms, 800 k-points, 400-point k-mesh for the optics, 151 bands, k·p interpolation between the k-points, spin-polarised): 3.0 min on 4 vCPUs (AMD EPYC)."]}}